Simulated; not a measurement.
{"formula": "Zn11Sn", "space_group": "I4_1/amd", "property": "electric field gradients and quadrupole couplings", "method": {"name": "r²SCAN", "program": "dft", "known_error": "In our tests on 74 crystals, 83 quadrupole couplings of various elements lay typically 10% from the measured ones, and within 25% four times in five, though small ones can be far off."}, "notes": ["The gradients are for atoms at rest. Vzz is the tensor's principal value of largest size. A coupling is the size of eQVzz/h, for the isotope's tabulated quadrupole moment Q (Stone, IAEA, INDC(NDS)-0833, 2021). A site's number counts its element's sites in the structure's order.", "Spin–orbit coupling is left out, which can move the gradients at and beside Sn. In our tests it moved some heavy elements' by next to nothing, and Bi's in Bi₂Se₃ by over half.", "The remaining notes are on the crystal's structure and ground state.", "r²SCAN puts grey tin, the reference for Sn, about 0.1 eV per atom too far below white tin, the metal (against the real difference in Mehl et al., arXiv:2010.07168). So a metal's formation energy can be about 0.1 eV too high for each Sn atom, as our fit to measured intermetallics also finds, with a wide scatter. That changes its energy above the hull only where elemental Sn is a competing phase."], "caution": "Some of these results are doubtful; see the notes after them.", "values": {"sites": {"Zn1": {"Vzz_1e21_V_per_m2": 1.89, "asymmetry": 0.0, "Vzz_axis": "along c", "isotope": "67Zn", "quadrupole_coupling_size_MHz": 5.58, "highest_NQR_line_MHz": 1.67}, "Zn2": {"Vzz_1e21_V_per_m2": 4.04, "asymmetry": 0.67, "Vzz_axis": "at 83° to its shortest bond (to Zn)", "isotope": "67Zn", "quadrupole_coupling_size_MHz": 11.9, "highest_NQR_line_MHz": 3.33}, "Zn3": {"Vzz_1e21_V_per_m2": -2.71, "asymmetry": 0.3, "Vzz_axis": "towards a neighbouring Zn", "isotope": "67Zn", "quadrupole_coupling_size_MHz": 7.99, "highest_NQR_line_MHz": 2.36}, "Sn": {"Vzz_1e21_V_per_m2": -5.39, "asymmetry": 0.0}}}, "structure": {"origin_choice": 2, "cell": {"a": 10.614, "c": 6.716}, "sites": [["Zn", "4a", 0, 0.75, 0.125], ["Zn", "8c", 0, 0, 0], ["Zn", "32i", 0.122, 0.0453, 0.6797], ["Sn", "4b", 0, 0.25, 0.375]], "relaxed_in": "r²SCAN", "starting_structure": "a calculated one from the Alexandria database"}, "ground_state": {"method": "r²SCAN", "program": "dft", "energy_above_hull_meV_per_atom": 61, "magnetic_order": "none"}, "notes_on_the_results": {"notes": ["At Sn, a coarser mesh of k-points may change the gradient by up to a quarter, or by 0.04 × 10²¹ V/m² where it is small."]}, "run_times": {"this_property": ["r²SCAN single point with electric field gradients, 2 runs (24 atoms): 22 s (256 k-points) and 43 s (500 k-points) on 16 vCPUs (Intel Xeon)."]}}